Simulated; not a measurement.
{"formula": "ZnNi4O8", "space_group": "R-3m", "property": "orbital make-up of the electronic states", "method": {"name": "r²SCAN+U (U = 2.4 eV on Ni), with Löwdin's projections of the states", "program": "our DFT code", "known_error": "In our tests on eleven compounds of Cr to Ni, VASP's U, which acts on other orbitals than our DFT code's, gave the d states 1 to 9 points more of the valence edge, in one made the lowest empty state another band's, and moved the d states' centre up by up to 0.4 eV and the anion's p down by up to 0.6 in the five where those were compared, while another choice of orbitals often changes a share by 10 to 60% of itself."}, "notes": ["Our DFT code projects the states on free atoms' orbitals, made orthogonal by Löwdin's method, and our own script averages over energy, so counts and shares are approximate.", "A shell's centre is the mean energy of the middle 80% of its filled states, over all its element's atoms, and its marks are the means around their 10% and 90% points. Its count includes its share of the bonds, so a formally empty shell has one too.", "What a shell has below the lowest energy that is counted, as in the 2s bands of N, O and F, is left out, so its count can be short.", "In our tests against measurement (in arXiv:1505.05245 and arXiv:2007.11150), r²SCAN put the d states of Zn and Cd 1.6 to 3.2 eV too high.", "Energies are from the valence-band top, and states are counted down to −12 eV, or −17 for Zn 3d. A shell may have gaps between its marks, so its centre is a mean and needn't be a level. Weight in a distant band can pull a mark far out, and the centre too.", "The U lowers the filled states of the shell that it acts on and raises the empty ones, so these figures depend on its size.", "The shares of the highest filled and the lowest empty state are means over any states that are degenerate with them. Those within 0.3 eV can differ, since a flatter band nearby can outweigh that state.", "The rest of the states lies in shells that aren't named, such as most elements' outer s, or in no orbital, as between the atoms. Most metals' empty p shells aren't projected on, so their neighbours' counts and shares take in part of that weight.", "The remaining notes are on the crystal's structure and ground state.", "In our tests on oxides of divalent Mn or Ni, the gap in r²SCAN with a U was mostly too narrow, by up to 1.8 eV.", "r²SCAN+U can choose the wrong magnetic order, or give one to a crystal that really has none."], "caution": "The crystal's structure or ground state is in some doubt; see the notes after the results.", "values": {"filled_shells": {"Zn 3d": {"electrons_per_atom": 9.9, "centre_eV": -5.09, "lower_mark_eV": -6.5, "upper_mark_eV": -3.2}, "Ni 3d": {"electrons_per_atom": 8.0, "centre_eV": -4.34, "lower_mark_eV": -6.8, "upper_mark_eV": -1.9}, "O 2p": {"electrons_per_atom": 4.9, "centre_eV": -4.16, "lower_mark_eV": -6.9, "upper_mark_eV": -1.7}}, "shares_within_0.3_eV_of_the_valence_band_top_percent": {"O 2p": 67, "Ni 3d": 24, "Zn 3d": 7, "the rest": 1}, "shares_within_0.3_eV_of_the_conduction_band_bottom_percent": {"Ni 3d": 51, "O 2p": 44, "the rest": 5}, "shares_of_the_highest_filled_state_percent": {"O 2p": 68, "Ni 3d": 23, "Zn 3d": 8, "the rest": 1}, "shares_of_the_lowest_empty_state_percent": {"Ni 3d": 56, "O 2p": 38, "the rest": 7}}, "structure": {"cell": {"a": 5.654, "c": 14.815}, "sites": [["Zn", "3a", 0, 0, 0], ["Ni", "3b", 0, 0, 0.5], ["Ni", "9d", 0.5, 0, 0.5], ["O", "6c", 0, 0, 0.2305], ["O", "18h", 0.1539, 0.8461, 0.099]], "relaxed_in": "r²SCAN+U (U = 2.4 eV on Ni)", "starting_structure": "a calculated one from the Alexandria database"}, "ground_state": {"method": "r²SCAN+U", "program": "our DFT code", "energy_above_hull_meV_per_atom": 89, "magnetic_order": "antiferromagnetic"}, "notes_on_the_results": {"notes": ["The remaining notes are on the crystal's structure and ground state.", "The electrons with a U may settle in several states, and this is the lowest that a search found in this cell."]}, "run_times": {"this_property": ["Our DFT code, r²SCAN+U single point with density of states (26 atoms, 100 k-points, 700-point k-mesh for the density of states, spin-polarised): 2.1 min on 16 vCPUs (AMD EPYC)."]}}